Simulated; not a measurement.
{"fragment": "CH3C(CH3)N", "formula": "C3H6N", "face": "TaSi₂(10-12)", "about": "Part of a network of reactions for the thermal atomic layer deposition of TaSi2 on itself. The slab was cut from the crystal at rev-vdW-DF2's lattice (a = 4.800, c = 6.586 Å), and is 7.6 Å thick, with its lowest 52% of atoms held and Si outermost. In rev-vdW-DF2 it had the lowest surface energy of 24 endings of 6 low-index faces that aren't polar, each in its smallest cell, at chemical potentials midway between those of the film's equilibria with its two neighbouring solids. In rev-vdW-DF2's tests of this slab with Cl, CO and an adatom, a finer k-mesh than the energies' moved an energy of adsorption by up to 0.009 eV (0.6%), a wider cell (where the site was the same) by 0.01 eV (0.7%), and more held layers by 0.06 eV (3.8%), where the percentages are of those energies' mean size.", "method": "Plane-wave PAW DFT. rev-vdW-DF2 made the structures and vibrations, from starts that learned potentials proposed, and r²SCAN+rVV10, optB88-vdW and RPBE are single points on those structures. optB88-vdW is close kin to rev-vdW-DF2, so their agreement shows little, and RPBE has no dispersion, so it binds large fragments too weakly. A star marks what is adsorbed. Each fragment is alone in its cell on a clean face, where a film that grows is crowded and rough. Energies are electronic, with no zero-point energy unless they say so. The slab is Ta27Si60, with its lowest 45 atoms held, in a cell of 1.53 nm² by 25 Å, with a dipole correction. Its k-mesh is 2×2 shifted for structures and 3×3 shifted for energies, which are extrapolated from a Gaussian smearing of 0.2 eV. Each energy had a search for lower electronic states. rev-vdW-DF2's also tested for a magnet, and the other methods have spin only where it found one. Free molecules and solids were relaxed in rev-vdW-DF2 too, in cells and meshes of their own, and each method has one cutoff for them and the slab. Atoms count as bonded within 1.22 times the sum of their covalent radii plus 0.1 Å, and hollows of different stacking aren't told apart. Wavenumbers are with the slab held still, so by the reduced mass the stretch of a bond to one of its atoms is too low, by up to about half where that atom is much the lighter.", "search": "The learned potential PET-MAD relaxed 112 starts, which were made by docking it at random sites. It then tried 64 changes to the lowest. Another learned potential relaxed 144 more starts. DFT relaxed 5 of the proposed structures.", "known_errors": ["Against 9 binding energies of H, O and small molecules on Ru, Rh and Ir, derived from measurements, the mean absolute error was 0.33 eV (29% of the mean size) in rev-vdW-DF2, 0.49 (43%) in r²SCAN+rVV10, 0.33 (29%) in optB88-vdW and 0.29 (25%) in RPBE. In rev-vdW-DF2, all of them were too strong. RPBE's error is mostly that of NH₃ and two alkanes, which it binds too weakly or not at all. In rev-vdW-DF2, 7 differences between them of over 0.2 eV (0.61 on average) were 25% off, and 100% had the right sign. So rev-vdW-DF2 missed our pass mark (0.2 eV and 25%, with differences under 50% off and 85% right in sign). Trends between faces are barely tested. No measured case had a halogen, a precursor or a large ligand, or was on Mo or a compound.", "A random 75 early fragments were searched again, about three times as hard and from another seed. In rev-vdW-DF2 that found a state over 0.1 eV lower (3% of a mean formation energy) in 6 of them, by at most 0.8 eV. The larger ones among them had had about 50 to 65 starts on PET-MAD, where later ones have 112."], "formation_energy_eV": {"reaction": "3 CH4(g) + NH3(g) → CH3C(CH3)N* + 4.5 H2(g)", "rev-vdW-DF2": 1.42, "r²SCAN+rVV10": 1.7, "optB88-vdW": 1.34, "RPBE": 2.6, "range": "1.26 eV, 71% of their mean size (0.36 eV without RPBE)", "signs": "agree"}, "in_rev-vdW-DF2": {"bonded": "N to 1 Si and 1 Ta", "bonds_to_the_slab_Å": {"N10–Si(s)": [1.79], "N10–Ta(s)": [2.2]}, "own_bonds_Å": {"C1–C5": 1.5, "C5–C6": 1.5, "C5–N10": 1.29}, "bader_charge_e": -0.78, "bader_charges_e": {"C1": 0.01, "C5": 0.67, "C6": -0.0, "N10": -1.64}, "work_function_eV": {"clean": 4.94, "with_it": 4.13}, "d_band_centre_of_the_bonded_atoms_when_clean_eV": 0.62, "largest_move_of_a_slab_atom_Å": 0.18, "wavenumbers_cm-1": "39 86 99 110 135 231 263 293 452 476 646 836 885 939 1050 1063 1227 1339 1348 1405 1408 1415 1428 1575 2920 2929 2980 2982 3026 3033", "poses_and_their_eV_above_it_on_the_structures_mesh": [["N to 1 Si and 1 Ta", 0.0], ["C to 1 Ta; N to 1 Si and 2 Ta", 0.16], ["C to 1 Si; N to 1 Si and 2 Ta", 0.2]], "structure_Å": "C1 0.00 0.00 3.17; H2 -0.81 -0.45 2.58; H3 -0.39 0.87 3.71; H4 0.35 -0.72 3.93; C5 1.15 0.42 2.30; C6 2.28 1.13 2.97; H7 3.24 0.86 2.50; H8 2.16 2.22 2.82; H9 2.31 0.94 4.05; N10 1.17 0.22 1.03; Ta(s) 2.43 0.62 -0.72; Si(s) 0.01 -0.64 -0.04"}, "run_times": ["a search for a fragment's poses with the learned potential PET-MAD (97 atoms): 552 s on 16 vCPUs (AMD EPYC).", "relaxations with a learned potential, and not DFT (97 atoms): 24 s on one shared H100.", "rev-vdW-DF2 relaxation of a slab, 6 runs (87 to 97 atoms): 36 to 511 s each on 16 vCPUs (AMD EPYC, Intel Xeon).", "rev-vdW-DF2 single point on a slab, with a search for lower electronic states, 3 runs (87 to 97 atoms): 24 to 361 s each on 16 vCPUs (AMD EPYC).", "r²SCAN+rVV10 single point on a slab, with a search for lower electronic states, 2 runs (87 to 97 atoms): 135 to 229 s each on 16 vCPUs (AMD EPYC).", "optB88-vdW single point on a slab, with a search for lower electronic states, 2 runs (87 to 97 atoms): 43 to 88 s each on 16 vCPUs (AMD EPYC).", "RPBE single point on a slab, with a search for lower electronic states, 2 runs (87 to 97 atoms): 48 to 55 s each on 16 vCPUs (AMD EPYC).", "rev-vdW-DF2 force constants of an adsorbate by finite differences in the DFT code, 2 runs (97 atoms): 560 to 2,522 s each on 16 vCPUs (AMD EPYC, Intel Xeon)."]}